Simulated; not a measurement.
{"formula": "Ca6ZrS8", "space_group": "Fm-3m", "property": "lattice thermal conductivity", "of": {"temperature_K": 300}, "method": {"name": "the phonons' Boltzmann equation with three-phonon, four-phonon and isotope scattering, and wave-like tunnelling between branches, on forces from r²SCAN", "program": "The DFT code, phono3py 4.13 and FourPhonon 1.3, with our own scripts for the force constants", "known_error": "In our test of r²SCAN near 300 K on 44 crystals that are bonded in three dimensions, it lay typically 13% above single crystals' measured values and 50% above polycrystals', and one in ten was off by a factor of 2."}, "notes": ["The crystal is taken as perfectly ordered, and any mixing of its elements on one kind of site, as in a solid solution, would usually lower the conductivity, and greatly if their masses differ widely.", "The conductivity is a mean over directions, for the perfect lattice as it is at 0 K, whether or not that survives to this temperature.", "The force constants were fitted to the forces in 42 randomly displaced supercells, with Born charges found by perturbation theory with r²SCAN.", "The strongest bonds set the cubic forces' share, which says little of a loosely held atom.", "The carriers' medians are weighted by the heat that each mode carries, and that of the free path needn't be the product of the other two. These medians follow whichever modes still carry the heat, so more scattering can raise them.", "Branches are counted from the lowest at each wavevector.", "The phonons' mesh has 729 wavevectors, and a listed mode's share of the heat is that of all its equivalent wavevectors together. The modes nearest Γ also stand for the longer waves that the mesh misses, so their shares, and those of the lowest frequencies, depend on the mesh.", "Tunnelling between branches is in the conductivity, and is left out of the shares of the heat and of the medians.", "An element's sites are numbered in the order in which the structure lists them.", "Wavevectors q are in the reciprocal axes of the conventional cell.", "The remaining notes are on the crystal's structure and ground state.", "The gap in r²SCAN is typically 20 to 30% too narrow, by our tests."], "structure": {"cell": {"a": 11.311}, "sites": [["Ca", "24d", 0, 0.25, 0.25], ["Zr", "4a", 0, 0, 0], ["S", "8c", 0.25, 0.25, 0.25], ["S", "24e", 0.2299, 0, 0]], "relaxed_in": "r²SCAN", "starting_structure": "a calculated one, made by putting other elements into a structure from the Materials Project or the Crystallography Open Database and relaxing it with the learned potential PET-OMat"}, "values": {"conductivity_W_per_m_K": 5.9, "isotopically_pure_conductivity_W_per_m_K": 6.0, "conductivity_in_100_nm_grains_W_per_m_K": 3.9, "frequency_below_which_heat_is_carried_in_100_nm_grains_cm-1": {"50%": 93, "90%": 217}, "percent_of_heat_by_the_lowest_three_branches_in_100_nm_grains": 52, "lattice_thermal_diffusivity_mm2_per_s": 3.7, "isochoric_heat_capacity_MJ_per_m3_K": 1.58, "heat_carriers": {"median_free_path_nm": 34, "median_speed_km_per_s": 3.0, "median_lifetime_ps": 11, "percent_of_heat_capacity_that_carries_half_the_heat": 1.3}, "frequency_below_which_heat_is_carried_cm-1": {"50%": 66, "90%": 187}, "percent_of_heat_by_frequency_cm-1": {"0 to 25": 13, "25 to 50": 25, "50 to 75": 18, "75 to 100": 12, "100 to 125": 6, "125 to 150": 8, "150 to 175": 5, "175 to 200": 4, "200 to 225": 3, "225 to 250": 2, "over 250": 4}, "percent_of_heat_by_branch": {"1": 28, "2": 18, "3": 21, "4": 2, "5": 2, "6": 1, "7 to 45": 27}, "modes_that_carry_the_most_heat": [{"branch": 3, "at": "q = (1/9, 1/9, 1/9)", "equivalent_wavevectors": 8, "frequency_cm-1": 34, "speed_km_per_s": 5.9, "lifetime_ps": 61, "percent_of_heat": 8.7}, {"branch": 1, "at": "q = (2/9, 0, 0)", "equivalent_wavevectors": 6, "frequency_cm-1": 22, "speed_km_per_s": 3.3, "lifetime_ps": 160, "percent_of_heat": 5.0}, {"branch": 2, "at": "q = (2/9, 0, 0)", "equivalent_wavevectors": 6, "frequency_cm-1": 22, "speed_km_per_s": 3.3, "lifetime_ps": 160, "percent_of_heat": 5.0}, {"branch": 1, "at": "q = (2/9, 2/9, 0)", "equivalent_wavevectors": 12, "frequency_cm-1": 32, "speed_km_per_s": 3.4, "lifetime_ps": 84, "percent_of_heat": 4.6}, {"branch": 1, "at": "q = (4/9, 2/9, 0)", "equivalent_wavevectors": 24, "frequency_cm-1": 49, "speed_km_per_s": 3.2, "lifetime_ps": 34, "percent_of_heat": 2.6}, {"branch": 1, "at": "q = (1/3, 1/9, 1/9)", "equivalent_wavevectors": 24, "frequency_cm-1": 38, "speed_km_per_s": 3.4, "lifetime_ps": 22, "percent_of_heat": 2.1}, {"branch": 3, "at": "q = (1/3, 1/9, 1/9)", "equivalent_wavevectors": 24, "frequency_cm-1": 66, "speed_km_per_s": 5.4, "lifetime_ps": 8.0, "percent_of_heat": 2.0}, {"branch": 3, "at": "q = (2/9, 2/9, 0)", "equivalent_wavevectors": 12, "frequency_cm-1": 55, "speed_km_per_s": 5.6, "lifetime_ps": 13, "percent_of_heat": 2.0}], "heat_capacity_weighted_anharmonic_linewidth_percent_of_frequency": 0.99, "cubic_forces_at_classical_thermal_displacements_percent_of_harmonic": 18, "four_phonon_percent_of_heat_carrying_phonons_scattering": 7, "tunnelling_percent_of_conductivity": 7}, "ground_state": {"method": "r²SCAN", "program": "dft", "energy_above_hull_meV_per_atom": 0, "magnetic_order": "none"}, "notes_on_the_results": {"notes": ["The conductivity would be 8% higher without four-phonon scattering, and unchanged in the relaxation-time approximation.", "Our own correction for the longest sound waves, which phono3py's mesh samples poorly, gives 11% of the conductivity.", "The grains' walls are taken to scatter every phonon. The conductivity in grains includes 0.39 W/(m K) of tunnelling, which was calculated again with the walls' scattering added to the modes' widths.", "Tunnelling isn't calculated again for the mean values without four-phonon scattering and with one isotope of each element, but is held at 0.39 W/(m K).", "By the fitted force constants, the lowest optical mode at Γ is 108 cm⁻¹, with 70% of its kinetic energy on Ca and 30% on S (30% on S2); and the lowest mode of the waves that double the cell, at L, is 76 cm⁻¹, moving the atoms mostly across the wavevector, with 43% of its kinetic energy on Zr, 35% on S (32% on S2) and 22% on Ca. A mode can be low because its atoms are heavy, so these shares needn't show which atom is held most loosely.", "A separate calculation of its harmonic spectrum, by frozen waves, found no imaginary mode at its own wavevectors."]}, "run_times": {"this_property": ["Drawing of randomly displaced supercells: 2 s on 4 vCPUs (Intel Xeon).", "r²SCAN single point, 26 runs: from 12 s (45 atoms, 4 k-points) to 59 s (45 atoms, 18 k-points) on 4 vCPUs, summing to 13 min.", "r²SCAN single point, 17 runs: from 9 s (45 atoms, 2×2×2 k-mesh) to 51 s (75 atoms, 12 k-points) on 16 vCPUs, summing to 5.7 min.", "r²SCAN single point, 3 runs (75 atoms): from 3 s to 3 s (both of those: 2×2×2 k-mesh) on one H100 GPU, summing to 9 s.", "r²SCAN DFPT permittivity and Born charges with their ground state (15 atoms, 4×4×4 k-mesh, further k-points of its own for the field's response): 27 s on 4 vCPUs (Intel Xeon Platinum 8488C).", "phono3py and FourPhonon, phonon Boltzmann transport with three-phonon scattering and randomly sampled four-phonon processes, after a fit of force constants to given forces (15 atoms, 729 three-phonon q-points): 1.9 min on 16 vCPUs (AMD EPYC).", "Together these used 2.9 vCPU-hours and 9 s of an H100."]}}